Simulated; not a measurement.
{"formula": "Na4ZnBr6", "space_group": "Cc", "property": "orbital make-up of the electronic states", "method": {"name": "r²SCAN+rVV10, with Löwdin's projections of the states", "program": "our DFT code", "known_error": "In our tests on 61 crystals, our DFT code and VASP agreed within 0.05 eV on a centre and 1 point on a share nine times in ten, but another choice of orbitals often changes a share by 10 to 60% of itself, and typically moves a centre by 0.1 eV, or by 0.3 for an early metal's d and 0.7 for a metal's p."}, "notes": ["Our DFT code projects the states on free atoms' orbitals, made orthogonal by Löwdin's method, and our own script averages over energy, so counts and shares are approximate.", "A shell's centre is the mean energy of the middle 80% of its filled states, over all its element's atoms, and its marks are the means around their 10% and 90% points. Its count includes its share of the bonds, so a formally empty shell has one too.", "In our tests against measurement (in arXiv:1505.05245 and arXiv:2007.11150), r²SCAN put the d states of Zn and Cd 1.6 to 3.2 eV too high.", "Energies are from the valence-band top, and states are counted down to −17 eV. A shell may have gaps between its marks, so its centre is a mean and needn't be a level. Weight in a distant band can pull a mark far out, and the centre too.", "The shares of the highest filled and the lowest empty state are means over any states that are degenerate with them. Those within 0.3 eV can differ, since a flatter band nearby can outweigh that state.", "These states are calculated without spin–orbit coupling, which would split Br 4p.", "The remaining notes are on the crystal's structure and ground state.", "The gap of a halide in r²SCAN+rVV10 is typically 25 to 35% too narrow, by our tests."], "caution": "Some of these results are doubtful; see the notes after them.", "structure": {"cell": {"a": 13.437, "b": 7.6, "c": 13.856, "beta": 110.44}, "sites": [["Na", "4a", 0, 0.1112, 0], ["Na", "4a", 0.1281, 0.3145, 0.3363], ["Na", "4a", 0.2874, 0.3232, 0.6878], ["Na", "4a", 0.35, 0.1254, 0.0052], ["Zn", "4a", 0.0518, 0.2285, 0.7439], ["Br", "4a", 0.0807, 0.4845, 0.6497], ["Br", "4a", 0.149, 0.0069, 0.2018], ["Br", "4a", 0.1394, 0.3033, 0.9227], ["Br", "4a", 0.3114, 0.2346, 0.5014], ["Br", "4a", 0.3655, 0.309, 0.1927], ["Br", "4a", 0.4495, 0.2942, 0.8833]], "relaxed_in": "r²SCAN+rVV10", "starting_structure": "a calculated one from the Alexandria database"}, "values": {"filled_shells": {"Zn 3d": {"electrons_per_atom": 10.0, "centre_eV": -5.24, "lower_mark_eV": -5.3, "upper_mark_eV": -4.6}, "Br 4p": {"electrons_per_atom": 5.7, "centre_eV": -1.01, "lower_mark_eV": -2.4, "upper_mark_eV": -0.3}}, "shares_within_0.3_eV_of_the_valence_band_top_percent": {"Br 4p": 97, "Zn 3d": 2, "the rest": 1}, "shares_within_0.3_eV_of_the_conduction_band_bottom_percent": {"Br 4p": 12, "the rest": 88}, "shares_of_the_highest_filled_state_percent": {"Br 4p": 97, "Zn 3d": 2, "the rest": 1}, "shares_of_the_lowest_empty_state_percent": {"Br 4p": 9, "the rest": 91}}, "ground_state": {"method": "r²SCAN+rVV10", "program": "our DFT code", "energy_above_hull_meV_per_atom": 60, "magnetic_order": "none"}, "notes_on_the_results": {"notes": ["The rest of the states lies in shells that aren't named, such as most elements' outer s, or in no orbital, as between the atoms. At the conduction-band bottom it is so large that the named shells are a poor description. Most metals' empty p shells aren't projected on, so their neighbours' counts and shares take in part of that weight.", "The remaining notes are on the crystal's structure and ground state.", "The crystal's relaxation moved far from the starting structure."]}, "run_times": {"this_property": ["Our DFT code, r²SCAN+rVV10 single point with density of states (22 atoms, 4×4×4 k-mesh, 9×9×9 k-mesh for the density of states): 3.6 min on 16 vCPUs (Intel Xeon)."]}}